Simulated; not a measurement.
{"formula": "MgZnSe2", "space_group": "P-4m2", "property": "a dopant's or impurity's charge states, levels and formation energy", "of": {"defect": "Na on Mg's site"}, "series": ["Guests on Mg's site in MgZnSe2 (P-4m2)", "Na on Mg's site in different crystals"], "results": {"r²SCAN+rVV10": {"method": {"name": "r²SCAN+rVV10 supercell at one k-point, searched from several starting structures in PBEsol, corrected for its size, and set against HSE06's band edges, with the energies of the states that are stable or nearly so from a larger supercell of 96 atoms", "program": "VASP 6.6.1 for the supercells and the alignment of the band edges, and our DFT code for the host's permittivities, gap in HSE06 and competing phases, with our own scripts for the search, the relaxations and the size correction", "known_error": "As it's run here, 23 levels of single acceptors were 0.20 eV from measured ones on average, or 48% of their mean depth, and mostly too deep. It gave no value for 1 more, which may be the harder ones. The tests of the method as it's run here weren't blind: the calculation, and our rules for which values count, were refined after results on those cases had been seen, though nothing was fitted to them. With earlier builds and no larger supercell, a blind test missed our pass mark on 15 acceptors, whose depths were 0.20 eV from measured ones on average (75% of the mean depth), and mostly too large. Localised holes have come out as much as 0.8 eV too deep, which for Zn in Ga₂O₃ was 108% of the measured depth. Formation energies were checked only for 8 interstitial 3d metals in Si, and were 0.43 eV (16%) from measured ones on average, and mostly too low.", "formation_energies": "They are VASP's, all raised by 0.03 eV, which is our DFT code's difference from it on single points at a charge of −1, each with its own elements. That is because VASP's PAW files here are lighter."}, "values": {"host_band_gap_in_HSE06_eV": 2.94, "stable_charges": [1, 0, -1], "transition_levels": [{"charges": "+1/0", "above_valence_band_eV": null, "below_conduction_band_eV": null}, {"charges": "0/-1", "rests_on": "the carrier's orbital in the distorted cell without it, which avoids self-interaction", "above_valence_band_eV": 0.74, "below_conduction_band_eV": 2.2, "kind": "hole localised at the defect"}], "formation_energy_with_fermi_level_at_valence_band_top_eV": {"+1": 1.25, "0": 1.31, "-1": 2.05}, "formation_energy_with_fermi_level_in_mid_gap_eV": 0.58, "growth_for_these_energies": {"favours_the_defect": "most", "chemical_potentials_from_elements_at_0_K_eV": {"Na": -1.92, "Mg": -2.87}, "in_equilibrium_with": ["the phases into which the crystal would decompose, in its place", "solid Na₂Se₃ (structure by analogy)", "solid ZnSe from the Materials Project", "solid Na₄Zn₃Se₅ from the Materials Project", "solid MgSe from the Materials Project"]}, "unpaired_electrons": {"+1": 0, "0": 1, "-1": 0}, "capture_of_a_carrier": {"charge_before": 0, "captures": "electron", "zero_phonon_line_eV": 2.2, "relaxation_energy_eV": 0.39, "mean_phonon_energy_meV": 25, "huang_rhys_factor": 15.3, "classical_barrier_to_nonradiative_capture_eV": 2.13, "emission_peak_if_radiative_eV": 1.81, "emission_width_at_300_K_eV": 0.35}}, "bader_charges": {"method": "Bader's partition of r²SCAN+rVV10's density in our DFT code, on VASP's structures and spins, in units of e. They are usually much smaller than formal charges.", "by_the_cell's_charge": {"+1": {"guest": 0.83, "atom_that_it_replaces": 1.65, "nearest_neighbours": [{"element": "Mg", "count": 1, "mean_charge": 1.64, "in_the_perfect_crystal": 1.64}, {"element": "Zn", "count": 2, "mean_charge": 0.79, "in_the_perfect_crystal": 0.85}, {"element": "Se", "count": 5, "mean_charge": -1.07, "in_the_perfect_crystal": -1.25}]}, "−1": {"guest": 0.82, "atom_that_it_replaces": 1.65, "nearest_neighbours": [{"element": "Se", "count": 4, "mean_charge": -1.17, "in_the_perfect_crystal": -1.25}]}}}, "second_code": {"method": "Our DFT code repeated the stable states in r²SCAN+rVV10 as single points on VASP's structures and spins, with its own PAW files and its own energies of the elements. It then searched each for a lower electronic state, with the spin free and the atoms held. The structures, the band edges, any change in a larger supercell and any hydrogen-like estimate are taken from the first calculation, so those aren't checked. For a localised carrier only the closed shell at its structure was repeated, since its energy is taken from that.", "levels_above_valence_band": {"(0/−1)": {"VASP_eV": 0.74, "dft_eV": 0.74, "difference_as_percent_of_the_gap": 0.0}}, "formation_energy_from_the_elements_in_mid_gap": {"VASP_eV": 1.51, "dft_eV": 1.54, "difference_as_percent": 1.7}, "search_by_charge": {"+1": "It found no state more than 0.05 eV lower.", "−1": "It found no state more than 0.05 eV lower."}}}, "HSE06": {"method": {"name": "HSE06 supercell at one k-point, with the atoms relaxed from where r²SCAN+rVV10 left them after a search in PBEsol, and corrected for its size, with r²SCAN+rVV10's changes of energy in a larger supercell of 96 atoms", "program": "Our DFT code, after the semilocal runs in VASP 6.6.1, with our own scripts for the search, the relaxations and the size correction", "known_error": "As it's run here, 22 levels of single acceptors were 0.12 eV from measured ones on average, or 29% of their mean depth. It gave no value for 2 more, which may be the harder ones. The tests of the method as it's run here weren't blind: the calculation, and our rules for which values count, were refined after results on those cases had been seen, though nothing was fitted to them. It usually binds a localised hole less deeply than the study in r²SCAN does."}, "values": {"host_band_gap_eV": 2.94, "stable_charges": [1, -1], "transition_levels": [{"charges": "+1/-1", "above_valence_band_eV": 0.5, "below_conduction_band_eV": 2.44}]}}, "DD-RSH-CAM": {"method": {"name": "DD-RSH-CAM supercell at one k-point, with the atoms relaxed from where r²SCAN+rVV10 left them after a search in PBEsol, and corrected for its size, with r²SCAN+rVV10's changes of energy in a larger supercell of 96 atoms", "program": "Our DFT code, after the semilocal runs in VASP 6.6.1, with our own scripts for the search, the relaxations and the size correction", "known_error": "As it's run here, 20 levels of single acceptors were 0.53 eV from measured ones on average, or 122% of their mean depth, and mostly too deep. We count that as a miss. It gave no value for 4 more, which may be the harder ones. The tests of the method as it's run here weren't blind: the calculation, and our rules for which values count, were refined after results on those cases had been seen, though nothing was fitted to them. Localised holes have come out over 1 eV too deep, which for Li in MgO is over 150% of the measured depth."}, "values": {"host_band_gap_eV": 3.75, "stable_charges": [2, 1, -1], "transition_levels": [{"charges": "+2/+1", "above_valence_band_eV": 0.17, "below_conduction_band_eV": 3.58}, {"charges": "+1/-1", "above_valence_band_eV": 0.84, "below_conduction_band_eV": 2.91}]}}}, "agreement": "The functionals r²SCAN+rVV10, HSE06 and DD-RSH-CAM agree that this defect can turn positive (a donor level) or negative (an acceptor level), but not on its charges: in r²SCAN+rVV10 it is stable at a charge of +1, 0 and −1; in HSE06 at +1 and −1; in DD-RSH-CAM at +2, +1 and −1. A level counts here however deep it is, and needn't dope the crystal. The one level that can be compared is (+1/−1): HSE06 and DD-RSH-CAM put it 17% and 22% of the way up their gaps, and differ by 5% of the gap. Levels that aren't settled in r²SCAN+rVV10 are left out of this comparison, and may differ more. These results aren't independent: the hybrids start from r²SCAN+rVV10's structures and spins, or from each other's, and try no other charge, and r²SCAN+rVV10 takes HSE06's band edges.", "formation_energy_from_the_elements_in_mid_gap": {"about": "The guest comes from its element at 0 K, and any atom that it replaces returns to its own, so no compound limits their chemical potentials. The Fermi level is in the middle of HSE06's gap, and each method has its own lowest charge there. The elements have r²SCAN's structures and magnetic orders in each method, but for weak moments and moves worth under 0.05 eV, and any change that r²SCAN found in a larger supercell is added in each. Unless it's noted otherwise, the r²SCAN and rev-vdW-DF2 values are VASP's, shifted by our DFT code's difference from it on single points in r²SCAN. The HSE06 value comes from the same code and supercells as its levels, with no dispersion forces. The rev-vdW-DF2 value comes from single points in VASP on r²SCAN's structures and spins, at each charge within 0.5 eV of the lowest in r²SCAN. HSE06's and rev-vdW-DF2's formation energies haven't been checked against measurements.", "r²SCAN+rVV10": {"program": "VASP, shifted towards our DFT code", "charge": -1, "energy_eV": 1.54}, "HSE06": {"program": "our DFT code", "charge": -1, "energy_eV": 1.64, "by_charge_with_fermi_level_at_valence_band_top_eV": {"+1": 2.11, "−1": 3.11}}, "rev-vdW-DF2": {"program": "VASP, shifted towards our DFT code", "charge": -1, "energy_eV": 1.62}, "agreement": {"on_the_sign": "they agree", "spread_eV": 0.1, "spread_as_percent_of_the_mean_size": 6}}, "explaining_quantities": {"about": "These are for the first supercell, and the charges that came out stable, except those whose energy is only an estimate. Each functional relaxes from the last one's structure, and stops once it's predicted to gain under 8 meV more (16 in r²SCAN, after its first step), so distances may be a few hundredths of an Å off its own minimum, or still the last one's. One k-point can split bonds that should be equal, by as much as 6% for a soft centre in a narrow gap, and so a splitting of that size doesn't show a real distortion. A guest's move off its site may be false too. Orbitals are Kohn–Sham ones at the supercell's one k-point, which misses the band edges, and count from that functional's own valence-band top with no correction for the cell's charge, so they aren't transition levels. The nearest atoms needn't all be bonded.", "host_band_edges_on_r²SCAN+rVV10's_structure_with_the_mean_potentials_aligned": {"r²SCAN+rVV10": {"valence_band_top_eV": 0.0, "conduction_band_bottom_eV": 2.42}, "HSE06": {"valence_band_top_eV": -0.35, "conduction_band_bottom_eV": 2.6}}, "host_static_permittivity_in_r²SCAN_principal_values": [7.8, 8.1, 8.1], "r²SCAN+rVV10": {"moments_and_shares": "within VASP's atomic spheres", "nearest_atoms_of_the_replaced_atom_Å": {"Se": [2.55, 2.55, 2.55, 2.55]}, "by_charge": {"+1": {"nearest_atoms_Å": {"Se": [2.71, 2.76, 2.76, 3.13, 3.16], "Zn": [2.94, 3.05], "Mg": [3.16]}, "guest_off_its_site_Å": 1.93, "largest_move_of_a_host_atom_Å": 1.01, "the_cell's_moment_μB": 0, "highest_filled_orbital": {"eV": 0.14, "percent_on_the_guest": 0}, "lowest_empty_orbital": {"eV": 2.12, "percent_on_the_guest": 0}}, "0": {"nearest_atoms_Å": {"Se": [2.68, 2.68, 2.71, 2.82]}, "guest_off_its_site_Å": 0.13, "largest_move_of_a_host_atom_Å": 0.38, "percent_of_the_trapped_carrier_on_the_guest": 1}, "-1": {"no_atom_moved_in_this_functional": true, "nearest_atoms_Å": {"Se": [2.67, 2.67, 2.67, 2.68]}, "guest_off_its_site_Å": 0.01, "largest_move_of_a_host_atom_Å": 0.14, "the_cell's_moment_μB": 0, "highest_filled_orbital": {"eV": 0.12, "percent_on_the_guest": 1}, "lowest_empty_orbital": {"eV": 3.46, "percent_on_the_guest": 0}}}}, "HSE06": {"moments_and_shares": "Hirshfeld's and Voronoi's, in our DFT code", "nearest_atoms_of_the_replaced_atom_Å": {"Se": [2.54, 2.54, 2.54, 2.54]}, "by_charge": {"+1": {"nearest_atoms_Å": {"Se": [2.71, 2.74, 2.75, 3.14, 3.16], "Zn": [2.96, 3.06], "Mg": [3.16]}, "guest_off_its_site_Å": 1.92, "largest_move_of_a_host_atom_Å": 1.04, "the_cell's_moment_μB": 0, "highest_filled_orbital": {"eV": 0.09, "percent_on_the_guest": 2}, "lowest_empty_orbital": {"eV": 2.99, "percent_on_the_guest": 2}}, "-1": {"no_atom_moved_in_this_functional": true, "nearest_atoms_Å": {"Se": [2.67, 2.67, 2.67, 2.67]}, "guest_off_its_site_Å": 0.01, "largest_move_of_a_host_atom_Å": 0.14, "the_cell's_moment_μB": 0, "highest_filled_orbital": {"eV": 0.09, "percent_on_the_guest": 4}, "lowest_empty_orbital": {"eV": 4.05, "percent_on_the_guest": 1}}}}, "DD-RSH-CAM": {"moments_and_shares": "Hirshfeld's and Voronoi's, in our DFT code", "nearest_atoms_of_the_replaced_atom_Å": {"Se": [2.54, 2.54, 2.54, 2.54]}, "by_charge": {"+2": {"nearest_atoms_Å": {"Se": [2.71, 2.73, 2.94, 3.14, 3.16], "Zn": [3.01, 3.09], "Mg": [3.2]}, "guest_off_its_site_Å": 1.91, "largest_move_of_a_host_atom_Å": 1.05, "the_cell's_moment_μB": 1, "moment_on_the_guest_μB": 0.01, "highest_filled_orbital": {"eV": -0.01, "percent_on_the_guest": 2}, "lowest_empty_orbital": {"eV": 1.61, "percent_on_the_guest": 2}}, "+1": {"nearest_atoms_Å": {"Se": [2.7, 2.73, 2.74, 3.15, 3.15], "Zn": [2.96, 3.08], "Mg": [3.16]}, "guest_off_its_site_Å": 1.92, "largest_move_of_a_host_atom_Å": 1.03, "the_cell's_moment_μB": 0, "highest_filled_orbital": {"eV": 0.13, "percent_on_the_guest": 2}, "lowest_empty_orbital": {"eV": 3.69, "percent_on_the_guest": 2}}, "-1": {"no_atom_moved_in_this_functional": true, "nearest_atoms_Å": {"Se": [2.66, 2.66, 2.66, 2.67]}, "guest_off_its_site_Å": 0.01, "largest_move_of_a_host_atom_Å": 0.14, "the_cell's_moment_μB": 0, "highest_filled_orbital": {"eV": 0.11, "percent_on_the_guest": 4}, "lowest_empty_orbital": {"eV": 4.87, "percent_on_the_guest": 1}}}}}, "structure": {"host": {"relaxed_in": "r²SCAN+rVV10", "relaxed_by": "our DFT code", "cell": {"a": 4.081, "c": 5.816}, "sites": [["Mg", "1a", 0, 0, 0], ["Zn", "1c", 0.5, 0.5, 0.5], ["Se", "2g", 0, 0.5, 0.2628]], "starting_structure": "an ordered model of a disordered alloy, made by putting other elements into a structure from the Materials Project or the Crystallography Open Database and relaxing it with the learned potential PET-OMat"}, "defect_in_r²SCAN+rVV10": {"supercell_vectors_Å": [[-4.081, -8.161, -5.816], [4.081, -8.161, 5.816], [-8.161, 4.081, 5.816]], "the_16_nearest_atoms_from_the_guest_by_charge_Å": {"+1": [["Se", -2.22, 1.52, -0.33], ["Se", 0.59, -0.34, -2.68], ["Se", -1.48, -2.32, 0.23], ["Zn", 0.54, -2.47, 1.51], ["Zn", 1.34, 1.69, 2.15], ["Se", 0.64, -0.4, 3.04], ["Mg", 2.77, -0.48, -1.44], ["Se", 2.72, 1.61, 0.21], ["Se", 2.66, -2.4, 0.25], ["Se", -3.12, 0.16, -2.12], ["Mg", -1.52, 3.73, -1.47], ["Zn", -3.8, 1.55, 1.59], ["Zn", 0.64, 1.59, -4.12], ["Zn", -3.41, -2.49, 1.67], ["Zn", 0.45, -2.39, -3.91], ["Se", -3.5, -0.41, 3.02]], "0": [["Se", -2.13, -0.14, -1.61], ["Se", 2.14, -0.12, -1.61], ["Se", -0.01, -2.17, 1.61], ["Se", 0.02, 2.18, 1.78], ["Mg", 0.01, 3.95, -0.14], ["Mg", 4.07, -0.13, 0.0], ["Zn", -2.07, 1.86, -2.97], ["Zn", 2.08, 1.87, -2.97], ["Mg", -4.09, -0.16, -0.04], ["Mg", 0.03, -4.15, 0.04], ["Zn", -2.03, -2.15, -2.92], ["Zn", -2.15, 1.92, 3.0], ["Zn", 2.07, -2.15, -2.92], ["Zn", 2.03, -2.2, 2.91], ["Zn", 2.17, 1.94, 3.02], ["Zn", -2.03, -2.2, 2.93]], "-1": [["Se", 0.01, 2.13, 1.61], ["Se", 0.0, -2.13, 1.62], ["Se", -2.13, -0.01, -1.62], ["Se", 2.13, 0.0, -1.62], ["Mg", 0.01, -4.04, 0.02], ["Mg", 0.0, 4.05, 0.01], ["Mg", 4.06, 0.01, -0.01], ["Mg", -4.08, -0.02, -0.04], ["Zn", -2.02, 2.08, 2.92], ["Zn", -2.08, 2.01, -2.94], ["Zn", -2.02, -2.07, 2.94], ["Zn", 2.02, 2.08, 2.94], ["Zn", 2.02, -2.08, 2.93], ["Zn", 2.07, 2.02, -2.95], ["Zn", -2.08, -2.02, -2.94], ["Zn", 2.08, -2.02, -2.95]]}}}, "notes": {"on all the methods": ["Charges from +3 to −1 were calculated, in a supercell of 48 atoms whose images lie 10.8 Å apart. There, at one mean-value k-point, away from Γ, VASP relaxed 50 defect structures with PBEsol, and then, with r²SCAN+rVV10, the best at each charge that the defect held. A relaxation stops, often at its first step in the second functional, once it is predicted to gain under 4 meV more in the first or 8 meV in the second (16 after its first step), and that gain is counted. One that runs out of steps may have up to 50 meV left. The size correction (after Kumagai and Oba) uses a static permittivity of 7.8 to 8.1 by axis. Of the structures in PBEsol, 16 began from random distortions, at charges of +1 and −1, and one of these came to no usable end. Where PBEsol left other forms near the best there, the lowest few were relaxed in r²SCAN+rVV10 too. Last, six in PBEsol began from the best structure of a nearby charge, which led to a lower state at a charge of +1. That stage, with its finds carried to nearby charges, lowered the first supercell's own state by 0.29 eV at +1.", "This Na has no valence electron left to give once the defect's charge is −1, so at +1 the further holes are on the host's atoms.", "Only the nearest neighbours are listed, so longer bonds may be left out.", "Every value leaves out spin–orbit coupling, which in r²SCAN+rVV10 narrows the host's gap by 0.12 eV (5%).", "The host was relaxed with its symmetry kept. On a coarser k-mesh that both codes took, VASP's gap with the supercell's PAW files differs from our DFT code's in HSE06 by −0.015 eV (−0.5%), and in DD-RSH-CAM by −0.023 eV (−0.6%).", "DD-RSH-CAM's share of exact exchange comes from the electronic permittivity in r²SCAN, and wasn't made self-consistent. Fitted to the screening in the random-phase approximation on r²SCAN's bands, its inverse range is 1.19 Å⁻¹.", "The search can still miss a lower structure. In 91 settled defects of a random sample, twelve further random starting structures at each charge that they held lowered the least energy at some Fermi level by over 0.1 eV in 11, in r²SCAN's first supercell. The median of those falls was 0.4 eV (17% of the gap), and the largest 1.9 eV. Counting unstable charges too, 27 of 424 states fell by over 0.1 eV. This record's values include no such further random structures.", "At a charge of +1, the search's last stage replaced its earlier state, for a gain of under 0.5 eV. That earlier state could still be the lower in a larger supercell or a hybrid.", "To scale any error here, 0.1 eV is 3.4% of this crystal's gap in HSE06. The tests and other runs of ours that the methods' notes cite mostly used earlier builds of the programs."], "on r²SCAN+rVV10": ["Aligned by the mean electrostatic potential, HSE06's valence-band top lies 0.35 eV below r²SCAN+rVV10's, and its conduction-band bottom 0.18 eV above r²SCAN+rVV10's, whose gap is 2.42 eV with the supercell's settings. Unless it is said below, a deep level stays put while those edges move, so its depth changes by that edge's shift.", "With r²SCAN+rVV10, VASP also relaxed the states that are stable or nearly so in a larger supercell, of 96 atoms whose images lie 14.2 Å apart, and corrected them likewise. That changed their energies by −0.11 eV at +1, +0.08 eV at 0 with the hole trapped and −0.01 eV at −1. The results include those changes, while the structures and the relaxation that follows a capture are the first cell's. Any other charge takes the change of the nearest one that was repeated without a trapped carrier. Counting from the valence-band top, the first cell alone gave (0/−1) at 0.83 eV.", "The level (+1/0) isn't settled, since if the localised hole comes out too deep, it comes out too near the valence band. The crossing (+1/−1) doesn't depend on that, and lies 0.40 eV above the valence-band top. At the level (0/−1) the hole is localised on a single Se (one with 1 Mg, 1 Na and 2 Zn neighbours). Its energy is taken from the orbital that it empties, in the distorted cell with that orbital filled, since r²SCAN would spread it out, and moves with the valence-band top from r²SCAN to HSE06.", "At a charge of −1, it has 4 Se at 2.67 Å, where Mg had 4 Se at 2.55 Å. At a charge of +1, it has 5 Se at 2.71 to 3.16 Å, 2 Zn at 2.94 to 3.05 Å and 1 Mg at 3.16 Å, where Mg had 4 Se at 2.55 Å (of which 1 Se is now 3.77 Å away), and lies 1.9 Å off the site, and 2 Se atoms have moved 0.9 to 1.0 Å off their sites, and two Se have formed a bond of 2.42 Å. At a charge of 0 the defect has the localised hole. 57% of its orbital is on one Se, with 16% in all on two more Se, up to 4.4 Å away. The first Se's 2 bonds to Zn, of 2.41 Å, lengthen by 0.08 Å, its bond to Mg, of 2.50 Å, lengthens by 0.11 Å, and its bond to Na, of 2.67 Å, lengthens by 0.15 Å. The Se moves 0.23 Å relative to those neighbours.", "These energies put the crystal 29 meV per atom above its competing phases of other formulas, which is within the functional's error, so it is taken as level with them, which narrows the chemical potentials' range or fixes them.", "At a charge of 0 the defect can capture an electron from the conduction-band bottom, which frees 2.20 eV. The atoms then move, by 3.5 amu^½ Å in mass-weighted distance, and give 0.39 eV to phonons, so the emission peaks at 1.81 eV. Of that relaxation, 0.13 eV is the correction for the cell's size, mostly for the ions' polarisation beyond it. The motion and its forces are only those within the cell. By the forces that set off that motion, the phonons' mean energy is 25 meV, and so the Huang–Rhys factor is 15. That makes the band 0.23 eV wide at half its height in the cold, and 0.35 eV at 300 K. The two states' parabolas cross 2.1 eV up, which is the classical barrier to capture without light. Any error in HSE06's gap passes into these energies. Stiff modes rule the phonons' mean energy, so the Huang–Rhys factor is a lower bound. In our tests of an earlier version of this method in GaN, emission peaks were 0.15 to 0.9 eV too low, or 4 to 26% of its gap.", "These numbers aren't settled, and are only for information. Counted from the valence-band top, the runs put the level (+1/0) at 0.07 eV.", "With the Fermi level less than 0.89 eV below the conduction-band bottom its energy is below zero, so it would form until it had pushed the Fermi level back.", "HSE06 often makes so wide a gap too narrow, by a few tenths of an eV or, in the widest, by over 2 eV, so levels may lie further from one edge or both than is given, and one just inside the true gap may be missed. The edges' error also passes into the formation energies of charged states, and of those with a shallow or localised carrier.", "The chemical potentials rest on energies at 0 K in r²SCAN+rVV10, by our DFT code, of the elements, the host and any competing phases, each relaxed within its symmetry and searched for lower magnetic states in small cells. Those phases were picked from lists of known and predicted crystals by earlier calculations and learned potentials' estimates, so one may have been missed. Unmeasured cells that seem to be only the host with a little of the guest weren't counted.", "The potentials depend on a compound of which our lists have no measured structure. If it isn't really so stable, the defect would usually cost less."], "on HSE06": ["Our DFT code then relaxed the perfect cell and six of the defect's structures in HSE06, on the same lattice but without dispersion forces. The perfect cell's atoms moved by up to 0.01 Å, which gained 0.00 eV, and the defect's structures were given the same moves beforehand. The valence-band top and the gap of 2.94 eV are HSE06's by our DFT code for the crystal's own cell, whose atoms were relaxed likewise, but on a k-mesh and with its symmetry kept. That hardly changed the gap.", "At each structure's end our DFT code searched for a lower electronic state, with the net spin free. The atoms were held in that search, so it can miss a state that is lower only once they have moved. For the states that count it found none more than 0.03 eV lower.", "With r²SCAN+rVV10, VASP also relaxed the states that are stable or nearly so in a larger supercell, of 96 atoms whose images lie 14.2 Å apart, and corrected them likewise. That changed their energies by −0.11 eV at +1, +0.08 eV at 0 and −0.01 eV at −1. HSE06 wasn't run in that cell, and its energies at those charges are given the same changes. Any other charge takes the change of the nearest one that was repeated without a trapped carrier. Where its own hole is spread and not trapped, that state takes the change of the one without it.", "As the Fermi level rises through the gap, the defect's charge goes from +1 to −1. (+1/−1) lies 0.50 eV above the valence-band top and 2.44 eV below the conduction-band bottom. It takes more than one electron at once (negative U), and there the charge 0 lies 0.16 eV higher.", "Counting from the valence-band top, the study from r²SCAN+rVV10's energies, in the same gap, has (+1/0) unsettled at 0.07 eV; (0/−1) at 0.74 eV. That study's energy at a charge of 0 isn't plain r²SCAN's, whose self-interaction tends to spread a carrier. The trapped hole's energy is taken from its orbital, as calculated in the same structure without that carrier.", "At a charge of −1, it has 4 Se at 2.67 Å, where Mg had 4 Se at 2.55 Å. At a charge of +1, it has 5 Se at 2.71 to 3.16 Å, 2 Zn at 2.96 to 3.06 Å and 1 Mg at 3.16 Å, where Mg had 4 Se at 2.55 Å (of which 1 Se is now 3.74 Å away), and lies 1.9 Å off the site, and 2 Se atoms have moved 0.9 to 1.0 Å off their sites, and two Se have formed a bond of 2.36 Å.", "The defect's own relaxation in HSE06 gained 0.08 eV at +3, 0.10 eV at +2, 0.01 eV at +1, 0.00 eV at 0 and 0.00 eV at −1. With self-interaction taken out, the study in r²SCAN traps a hole 0.74 eV from the valence-band top, at a charge of 0. Methods can differ by half an eV or more on such a carrier, even on one structure.", "The following capture's numbers are only for information, and aren't settled, since one of its two states isn't counted as stable. At a charge of 0 the defect can capture an electron from the conduction-band bottom, which frees 2.60 eV. The atoms then move, by 3.5 amu^½ Å in mass-weighted distance, and give 0.36 eV to phonons, so the emission peaks at 2.24 eV. Of that relaxation, 0.10 eV is the correction for the cell's size, mostly for the ions' polarisation beyond it. The motion and its forces are only those within the cell. By the forces that set off that motion, the phonons' mean energy is 25 meV, and so the Huang–Rhys factor is 15. That makes the band 0.22 eV wide at half its height in the cold, and 0.33 eV at 300 K. The two states' parabolas cross 3.5 eV up, which is the classical barrier to capture without light. Any error in HSE06's gap passes into these energies. This capture is at the level (0/−1), 0.34 eV above the valence-band top and 2.60 eV below the conduction-band bottom. That isn't among the levels above, since the state at a charge of 0 misses being stable by 0.16 eV where it comes nearest. In that state, with one unpaired electron and 50% of the atoms' spin on one Se, it has 4 Se at 2.68 to 2.83 Å, where Mg had 4 Se at 2.55 Å.", "HSE06 often makes so wide a gap too narrow, by a few tenths of an eV or, in the widest, by over 2 eV, so levels may lie further from one edge or both than is given, and one just inside the true gap may be missed."], "on DD-RSH-CAM": ["Our DFT code then relaxed the perfect cell and six of the defect's structures in DD-RSH-CAM, on the same lattice but without dispersion forces. The perfect cell's atoms moved by up to 0.02 Å, which gained 0.04 eV, and the defect's structures were given the same moves beforehand. The valence-band top and the gap of 3.75 eV are DD-RSH-CAM's by our DFT code for the crystal's own cell, whose atoms were relaxed likewise, but on a k-mesh and with its symmetry kept. That widened the gap by 0.01 eV. DD-RSH-CAM's share of exact exchange falls from 100% at short range to 19% at long range, which is the inverse of the crystal's electronic permittivity, and is half way between at 0.4 Å.", "At each structure's end our DFT code searched for a lower electronic state, with the net spin free. The atoms were held in that search, so it can miss a state that is lower only once they have moved. For the states that count it found none more than 0.03 eV lower.", "With r²SCAN+rVV10, VASP also relaxed the states that are stable or nearly so in a larger supercell, of 96 atoms whose images lie 14.2 Å apart, and corrected them likewise. That changed their energies by −0.11 eV at +1, +0.08 eV at 0 and −0.01 eV at −1. DD-RSH-CAM wasn't run in that cell, and its energies at those charges are given the same changes. Any other charge takes the change of the nearest one that was repeated without a trapped carrier. Where its own hole is spread and not trapped, that state takes the change of the one without it.", "As the Fermi level rises through the gap, the defect's charge goes from +2 to +1, then −1. (+2/+1) lies 0.17 eV above the valence-band top and 3.58 eV below the conduction-band bottom. (+1/−1) lies 0.84 eV above the valence-band top and 2.91 eV below the conduction-band bottom. It takes more than one electron at once (negative U), and there the charge 0 lies 0.16 eV higher.", "Counting from the valence-band top, the study from r²SCAN+rVV10's energies, in HSE06's gap of 2.9 eV, has (+1/0) unsettled at 0.07 eV; (0/−1) at 0.74 eV. That puts (0/−1) 2.20 eV below HSE06's conduction-band bottom. That study's energy at a charge of 0 isn't plain r²SCAN's, whose self-interaction tends to spread a carrier. The trapped hole's energy is taken from its orbital, as calculated in the same structure without that carrier.", "At a charge of −1, it has 4 Se at 2.66 Å, where Mg had 4 Se at 2.54 Å. At a charge of +1, it has 5 Se at 2.70 to 3.15 Å, 2 Zn at 2.96 to 3.08 Å and 1 Mg at 3.16 Å, where Mg had 4 Se at 2.54 Å (of which 1 Se is now 3.74 Å away), and lies 1.9 Å off the site, and 2 Se atoms have moved 0.9 to 1.0 Å off their sites, and two Se have formed a bond of 2.35 Å. At a charge of +2, with one unpaired electron and 66% of the atoms' spin on one Se, it has 5 Se at 2.71 to 3.16 Å, 2 Zn at 3.01 to 3.09 Å and 1 Mg at 3.20 Å, where Mg had 4 Se at 2.54 Å (of which 1 Se is now 3.70 Å away), and lies 1.9 Å off the site, and 2 Se atoms have moved 0.9 to 1.0 Å off their sites, and two Se have formed a bond of 2.36 Å.", "The defect's own relaxation in DD-RSH-CAM gained 0.13 eV at +3, 0.15 eV at +2, 0.02 eV at +1, 0.01 eV at 0 and 0.00 eV at −1. With self-interaction taken out, the study in r²SCAN traps a hole 0.74 eV from the valence-band top, at a charge of 0. Methods can differ by half an eV or more on such a carrier, even on one structure.", "The following capture's numbers are only for information, and aren't settled, since one of its two states isn't counted as stable. At a charge of 0 the defect can capture an electron from the conduction-band bottom, which frees 3.07 eV. The atoms then move, by 3.9 amu^½ Å in mass-weighted distance, and give 0.45 eV to phonons, so the emission peaks at 2.62 eV. Of that relaxation, 0.10 eV is the correction for the cell's size, mostly for the ions' polarisation beyond it. The motion and its forces are only those within the cell. By the forces that set off that motion, the phonons' mean energy is 25 meV, and so the Huang–Rhys factor is 18. That makes the band 0.25 eV wide at half its height in the cold, and 0.37 eV at 300 K. The two states' parabolas cross 3.8 eV up, which is the classical barrier to capture without light. Any error in DD-RSH-CAM's gap passes into these energies. This capture is at the level (0/−1), 0.68 eV above the valence-band top and 3.07 eV below the conduction-band bottom. That isn't among the levels above, since the state at a charge of 0 misses being stable by 0.16 eV where it comes nearest. In that state, with one unpaired electron and 60% of the atoms' spin on one Se, it has 4 Se at 2.67 to 2.85 Å, where Mg had 4 Se at 2.54 Å.", "That near the valence-band top, and at so high a charge, (+2/+1) may not lie in the gap at all, given the error of the correction for the cell's size.", "The search can miss holes that are trapped on separate anions, and the hybrid was given a further start for them only where its notes say so, on one choice of atoms. So a state with several holes may lie lower than any here, by some tenths of an eV or more, which would move or add levels on the valence band's side."]}, "run_times": ["HSE06 single point, with a search for lower states, in our DFT code, 2 runs (48 atoms): 86 to 144 s each on 8 vCPUs (AMD EPYC).", "HSE06 relaxation, with a search for lower states, in our DFT code, 7 runs (48 atoms): 94 to 1,117 s each on 8 vCPUs (AMD EPYC, Intel Xeon).", "HSE06 band edges of the host in our DFT code (4 atoms): 5 s on 16 vCPUs (AMD EPYC).", "HSE06 relaxation of the host's own cell in our DFT code (4 atoms): 27 s on 8 vCPUs (Intel Xeon).", "HSE06 band edges of the host in our DFT code (4 atoms): 19 s on 8 vCPUs (Intel Xeon).", "DD-RSH-CAM single point, with a search for lower states, in our DFT code, 2 runs (48 atoms): 67 to 187 s each on 8 vCPUs (AMD EPYC).", "DD-RSH-CAM relaxation, with a search for lower states, in our DFT code, 7 runs (48 atoms): 138 to 611 s each on 8 vCPUs (AMD EPYC, Intel Xeon).", "DD-RSH-CAM band edges of the host in our DFT code (4 atoms): 6 s on 16 vCPUs (AMD EPYC).", "DD-RSH-CAM relaxation of the host's own cell in our DFT code (4 atoms): 16 s on 8 vCPUs (Intel Xeon).", "DD-RSH-CAM band edges of the host in our DFT code (4 atoms): 14 s on 8 vCPUs (Intel Xeon).", "HSE06 single point of a reference in our DFT code, 2 runs (1 to 2 atoms): 14 to 17 s each on 8 vCPUs (AMD EPYC).", "r²SCAN+rVV10 single point, with a search for lower states, in our DFT code, 4 runs (48 atoms): 33 to 55 s each on 8 vCPUs (AMD EPYC, Intel Xeon).", "r²SCAN+rVV10 single point of a reference in our DFT code, 2 runs (1 to 2 atoms): 5 s each on 8 vCPUs (Intel Xeon)."]}